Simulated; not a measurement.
{"material": "amorphous Ti₄₉Ge₃₄Al₁₇ oxide", "nominal_atomic_percent": {"Al": 5.83, "Ge": 11.66, "O": 65.69, "Ti": 16.81}, "how_its_cells_were_made": "The learned potential PET-MAD-S 1.6 cooled 6 melts of about 102 atoms (starting temperature 3200 to 3600 K) at 69 to 79 K/ps, with its pressure corrected to DFT's, to 45% of their starting temperature, and then to 300 K in a few ps. VASP, in r²SCAN+rVV10 without spin, then relaxed each glass's atoms and volume at 0 K. Springs kept the hot anions from pairing. So fast a quench leaves more disorder than a real glass has, and the composition may really crystallise or unmix.", "cell": "Number 4 of 6. One cell's values scatter about the glass's.", "atoms_in_the_cell": {"Al": 6, "Ge": 12, "O": 67, "Ti": 17}, "structure": {"method": "A learned potential's quench, last relaxed in r²SCAN+rVV10 by our DFT code.", "cubic_cell_side_angstrom": 10.997, "positions_angstrom": {"Al": [[2.34, 1.16, 1.1], [10.73, 1.38, 0.91], [9.94, 10.65, 8.36], [9.73, 10.2, 5.54], [5.57, 6.55, 10.09], [8.59, 10.32, 10.98]], "Ge": [[0.92, 8.74, 4.68], [10.11, 5.28, 8.79], [1.48, 0.9, 9.15], [3.16, 7.65, 6.89], [4.13, 0.08, 4.84], [6.97, 7.93, 1.57], [6.4, 0.81, 1.36], [5.31, 9.12, 8.55], [0.48, 6.15, 0.5], [0.91, 3.11, 3.37], [9.12, 2.3, 4.49], [1.89, 5.05, 7.67]], "O": [[3.7, 6.3, 3.56], [6.87, 4.79, 6.13], [0.64, 10.37, 5.33], [0.77, 7.86, 0.33], [6.78, 10.85, 2.77], [5.02, 0.24, 0.48], [9.58, 3.17, 5.92], [9.78, 2.79, 0.51], [4.48, 6.79, 6.05], [2.7, 3.57, 3.43], [4.88, 4.59, 2.1], [2.77, 4.0, 8.76], [7.35, 2.19, 4.52], [9.24, 0.54, 4.32], [0.62, 10.46, 8.79], [7.37, 9.25, 0.57], [4.37, 5.37, 10.62], [2.92, 0.63, 5.97], [5.07, 8.2, 9.97], [2.36, 10.43, 1.07], [0.84, 2.22, 4.88], [9.9, 3.02, 3.12], [6.16, 2.46, 1.93], [3.5, 2.42, 1.13], [9.32, 6.03, 4.42], [3.99, 1.02, 3.35], [5.82, 10.77, 8.71], [7.33, 3.86, 10.81], [1.77, 7.78, 5.84], [0.99, 1.77, 2.17], [5.7, 0.48, 5.48], [7.84, 4.62, 2.6], [4.05, 9.33, 4.6], [9.36, 1.27, 9.13], [9.98, 10.85, 0.84], [2.47, 4.72, 6.03], [7.4, 2.15, 7.21], [10.01, 5.95, 1.39], [6.51, 7.24, 4.83], [0.16, 5.13, 7.4], [7.64, 0.93, 0.09], [3.87, 9.1, 7.53], [4.93, 3.4, 7.25], [0.49, 4.8, 3.38], [9.15, 3.8, 8.78], [1.15, 1.95, 7.77], [7.96, 9.65, 5.2], [2.56, 6.62, 8.16], [9.77, 9.21, 7.15], [0.33, 5.23, 10.02], [3.42, 7.57, 1.12], [6.61, 6.44, 0.6], [8.28, 7.03, 6.54], [5.53, 8.15, 2.54], [6.65, 8.26, 7.77], [8.8, 9.67, 9.35], [5.23, 2.67, 9.76], [9.18, 6.74, 9.01], [4.93, 3.57, 4.58], [5.77, 5.75, 8.49], [3.18, 0.61, 9.33], [1.89, 5.3, 1.15], [10.16, 8.59, 4.62], [1.56, 8.54, 3.11], [8.2, 7.73, 2.77], [9.95, 0.63, 6.78], [1.13, 1.52, 10.76]], "Ti": [[9.12, 2.32, 7.46], [8.55, 2.6, 10.33], [8.59, 8.19, 8.05], [4.87, 0.91, 9.78], [3.52, 4.75, 4.61], [6.64, 4.43, 1.38], [7.24, 0.17, 4.48], [6.47, 6.49, 6.65], [9.69, 5.08, 2.96], [6.2, 3.14, 6.02], [3.58, 5.8, 1.31], [2.02, 8.72, 1.36], [8.47, 7.6, 4.56], [1.18, 1.04, 6.14], [4.83, 7.72, 4.12], [4.35, 2.72, 2.65], [4.58, 4.13, 8.91]]}}, "density": {"method": "The volume that VASP's r²SCAN+rVV10 gave after the learned potential's quench.", "known_error": "It was 4% from the measured density (root mean square) in 45 oxide glasses and dense films.", "g_per_cm3": 3.65}, "thermal_conductivity": {"method": "Calculated by the harmonic theory of Allen and Feldman, in r²SCAN+rVV10 without spin, by our plane-wave PAW DFT code. That relaxed the cell's atoms again at its volume, to 0.003 eV/Å, and found its force constants by perturbation theory, at 500 eV and Γ. They were interpolated to 4×4×4 wavevectors, with the long-ranged forces of the Born charges. A mode's diffusivity sums its couplings to the others by the heat flux, and we gave that sum's delta function a Gaussian's standard deviation of 1.2 meV, which is four spacings of the lower half of the modes. The modes have Bose–Einstein statistics, and the structure is frozen at every temperature. Anharmonicity, the long free paths of sound waves, any electrons' heat and a film's interfaces are left out.", "known_error": "It usually reads low, and it failed its check on films. For about 55 bulk oxide glasses at room temperature, it gave a median 0.8 of the measured value, and 0.65 to 1.1 for eight in ten. About a quarter of those were measured as diffusivities, which we multiplied by our own heat capacities. For 19 oxide and nitride films the median was 0.8 too, but that range was 0.5 to 1.6, and it predicted the changes between one laboratory's films no better than assuming none. In–Zn and In–Ga–Zn oxides read 0.45 to 0.75, and no oxide of Hf or Zr could be checked. Other temperatures are nearly unchecked, and the cold values can be much lower still, as Si₃N₄'s was at 100 K.", "at_300_k_w_per_m_k": 0.868, "along_x_y_and_z_at_300_k_w_per_m_k": [0.903, 0.819, 0.884], "by_temperature_w_per_m_k": {"100 K": 0.441, "150 K": 0.606, "200 K": 0.721, "250 K": 0.805, "300 K": 0.868, "400 K": 0.952, "500 K": 1.0, "600 K": 1.03}}, "dielectric_response": {"method": "Perturbation theory in r²SCAN+rVV10 by our DFT code, on a shifted 2×2×2 mesh, with the ions' part from the harmonic modes at Γ. One soft mode can dominate that part in a cell.", "known_error": "These weren't themselves checked against measurements. In 356 oxide cells both constants were a median 2% above those of a method in VASP, whose static constant erred by about 25% against measured oxides. That one was 1.6 to 1.8 times too high for five of nine films with much La or Zr, and only 0.4 to 0.6 of the four highest measured constants, those of Nb₂O₅, SrTa₂O₆, LaLuO₃ and a bismuth borate.", "electronic_dielectric_constant": 3.69, "static_dielectric_constant": 12.3, "mean_born_charges_e": {"Al": 3.03, "Ge": 3.8, "O": -2.09, "Ti": 4.51}}, "run_times": ["r²SCAN+rVV10 relaxation, perturbation theory with a field and Allen–Feldman sums in our DFT code (102 atoms): 566 s on 16 vCPUs (AMD EPYC)."]}